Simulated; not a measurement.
{"fragment": "HBr", "formula": "HBr", "face": "tetragonal WSi₂(112)", "about": "Part of a network of reactions for the thermal atomic layer deposition of WSi2 on itself. The slab was cut from the crystal at rev-vdW-DF2's lattice (a = 3.226, c = 7.858 Å), and is 8.4 Å thick, with its lowest 57% of atoms held and Si outermost. In rev-vdW-DF2 it had the lowest surface energy of 19 endings of 9 low-index faces that aren't polar, each in its smallest cell, at chemical potentials midway between those of the film's equilibria with its two neighbouring solids. In rev-vdW-DF2's tests of this slab with Cl, CO and an adatom, a finer k-mesh than the energies' moved an energy of adsorption by up to 0.005 eV (0.3%), a wider cell (where the site was the same) by 0.04 eV (2.4%), and more held layers by 0.09 eV (5.5%), where the percentages are of those energies' mean size. Its outer atoms shift off their symmetric places, in patterns that lie within 0.02 eV a cell of one another. The film is taken to be this form of the crystal, though it may grow in another, or be amorphous.", "method": "Plane-wave PAW DFT. rev-vdW-DF2 made the structures and vibrations, from starts that learned potentials proposed, and r²SCAN+rVV10, optB88-vdW and RPBE are single points on those structures. optB88-vdW is close kin to rev-vdW-DF2, so their agreement shows little, and RPBE has no dispersion, so it binds large fragments too weakly. A star marks what is adsorbed. Each fragment is alone in its cell on a clean face, where a film that grows is crowded and rough. Energies are electronic, with no zero-point energy unless they say so. The slab is W24Si60, with its lowest 48 atoms held, in a cell of 1.24 nm² by 25 Å, with a dipole correction. Its k-mesh is 2×2 shifted for structures and 3×3 for energies, which are extrapolated from a Gaussian smearing of 0.2 eV. Each energy had a search for lower electronic states. rev-vdW-DF2's also tested for a magnet, and the other methods have spin only where it found one. Free molecules and solids were relaxed in rev-vdW-DF2 too, in cells and meshes of their own, and each method has one cutoff for them and the slab. Atoms count as bonded within 1.22 times the sum of their covalent radii plus 0.1 Å, and hollows of different stacking aren't told apart. Wavenumbers are with the slab held still, so by the reduced mass the stretch of a bond to one of its atoms is too low, by up to about half where that atom is much the lighter.", "search": "The learned potential PET-MAD relaxed 32 starts, which were made by docking it at random sites. It then tried 16 changes to the lowest. Another learned potential relaxed 48 more starts. DFT relaxed 5 of the proposed structures.", "known_errors": ["Against 9 binding energies of H, O and small molecules on Ru, Rh and Ir, derived from measurements, the mean absolute error was 0.33 eV (29% of the mean size) in rev-vdW-DF2, 0.49 (43%) in r²SCAN+rVV10, 0.33 (29%) in optB88-vdW and 0.29 (25%) in RPBE. In rev-vdW-DF2, all of them were too strong. RPBE's error is mostly that of NH₃ and two alkanes, which it binds too weakly or not at all. In rev-vdW-DF2, 7 differences between them of over 0.2 eV (0.61 on average) were 25% off, and 100% had the right sign. So rev-vdW-DF2 missed our pass mark (0.2 eV and 25%, with differences under 50% off and 85% right in sign). Trends between faces are barely tested. No measured case had a halogen, a precursor or a large ligand, or was on Mo or a compound.", "A random 75 early fragments were searched again, about three times as hard and from another seed. In rev-vdW-DF2 that found a state over 0.1 eV lower (3% of a mean formation energy) in 6 of them, by at most 0.8 eV. The larger ones among them had had about 50 to 65 starts on PET-MAD, where later ones have 112."], "first_starts_that_became_something_else_on_PET-MAD": {"Br* + H*": 8}, "adsorption_energy_eV": {"reaction": "HBr(g) → HBr*", "rev-vdW-DF2": -0.3, "r²SCAN+rVV10": -0.31, "optB88-vdW": -0.34, "RPBE": 0.03, "range": "0.37 eV, 151% of their mean size (0.04 eV without RPBE)", "signs": "too near zero to tell"}, "desorption": {"about": "Whole, by detailed balance with an ideal gas, assuming that every collision sticks with no barrier, on 15 sites a nm². It may react sooner. The adsorbate's atoms vibrate harmonically on a rigid slab, with imaginary modes and those under 50 cm⁻¹ raised to that, which understates the entropy of what is loosely bound.", "°C": [200, 300, 400], "rev-vdW-DF2_zero_point_change_on_adsorbing_eV": 0.02, "free_energy_of_adsorption_at_10_Pa_eV": {"rev-vdW-DF2": [0.71, 0.91, 1.11], "r²SCAN+rVV10": [0.7, 0.9, 1.1], "optB88-vdW": [0.67, 0.87, 1.07]}, "log10_rate_constant_per_s": {"rev-vdW-DF2": [11.5, 11.9, 12.2], "r²SCAN+rVV10": [11.4, 11.8, 12.1], "optB88-vdW": [11.1, 11.6, 11.9], "range": [0.4, 0.3, 0.3]}, "unbound_at_this_structure_or_too_weakly_bound_for_a_rate_in": ["RPBE"]}, "in_rev-vdW-DF2": {"bonded": "no bond to the slab", "bonds_to_the_slab_Å": "none, and the nearest contact is 2.42 Å", "own_bonds_Å": {"Br1–H2": 1.47}, "bader_charge_e": -0.09, "bader_charges_e": {"Br1": -0.21, "H2": 0.12}, "work_function_eV": {"clean": 4.63, "with_it": 4.88}, "largest_move_of_a_slab_atom_Å": 0.03, "wavenumbers_cm-1": "13 25 46 267 337 2046", "structure_Å": "Br1 0.00 0.00 2.84; H2 0.41 -0.96 1.80"}, "run_times": ["a search for a fragment's poses with the learned potential PET-MAD (86 atoms): 122 s on 16 vCPUs (AMD EPYC).", "relaxations with a learned potential, and not DFT (86 atoms): 7 s on one shared H100.", "rev-vdW-DF2 relaxation of a slab, 6 runs (84 to 86 atoms): 26 to 331 s each on 16 vCPUs (AMD EPYC, Intel Xeon).", "rev-vdW-DF2 single point on a slab, with a search for lower electronic states, 3 runs (84 to 86 atoms): 16 to 182 s each on 16 vCPUs (AMD EPYC).", "r²SCAN+rVV10 single point on a slab, with a search for lower electronic states, 2 runs (84 to 86 atoms): 82 to 153 s each on 16 vCPUs (AMD EPYC, Intel Xeon).", "optB88-vdW single point on a slab, with a search for lower electronic states, 2 runs (84 to 86 atoms): 29 to 41 s each on 16 vCPUs (AMD EPYC).", "RPBE single point on a slab, with a search for lower electronic states, 2 runs (84 to 86 atoms): 19 to 26 s each on 16 vCPUs (AMD EPYC).", "rev-vdW-DF2 force constants of an adsorbate by finite differences in the DFT code (86 atoms): 148 s on 16 vCPUs (AMD EPYC)."]}